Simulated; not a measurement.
{"formula": "Ca3Ag(CO3)4", "space_group": "C2", "property": "lattice thermal conductivity", "of": {"temperature_K": 300}, "method": {"name": "harmonic phonons by finite displacements in r²SCAN", "program": "Our DFT code for the forces and phonopy 4.13 for the interpolation, with our own scripts for the force constants and sums", "known_error": "In our tests of r²SCAN, 11 of 136 crystals with a measured structure had an imaginary mode, and in 7 crystals whose lowest mode was at 20i to 73i cm⁻¹, VASP's lay within 9 cm⁻¹ of it."}, "notes": ["The electrons are smeared by 0.15 eV, which weakens any anomaly that comes from the Fermi surface.", "The k-points can move a metal's low modes far: in our tests a denser mesh raised one by half in one metal, and made a large imaginary one real in another.", "The spectrum is that of this magnetic state, and weak moments that the real metal lacks could hide an instability.", "Wavevectors q are in the reciprocal axes of the conventional cell. After ≡ comes the shortest equivalent one.", "The remaining notes are on the crystal's structure and ground state.", "Without a U, r²SCAN can turn an insulating oxide or halide with moments into a metal.", "r²SCAN can give a metal moments that are too large, or that the real one lacks, and can choose the wrong order."], "caution": "Some of these results are doubtful; see the notes after them.", "structure": {"cell": {"a": 8.142, "b": 10.087, "c": 6.53, "beta": 109.71}, "sites": [["Ag", "2a", 0, 0, 0], ["Ca", "2a", 0, 0.4932, 0], ["Ca", "4c", 0.2382, 0.7807, 0.5257], ["C", "2b", 0, 0.0414, 0.5], ["C", "2b", 0, 0.5172, 0.5], ["C", "4c", 0.2407, 0.7509, 0.0216], ["O", "2b", 0, 0.6442, 0.5], ["O", "2b", 0, 0.9147, 0.5], ["O", "4c", 0.0593, 0.4534, 0.3699], ["O", "4c", 0.0704, 0.1049, 0.3809], ["O", "4c", 0.173, 0.8104, 0.1495], ["O", "4c", 0.1988, 0.3177, 0.1016], ["O", "4c", 0.2436, 0.6237, 0.0216]], "relaxed_in": "r²SCAN", "starting_structure": "a calculated one from the Alexandria database"}, "values": {"conductivity_W_per_m_K": null}, "ground_state": {"method": "r²SCAN", "program": "our DFT code", "energy_above_hull_meV_per_atom": 43, "magnetic_order": "ferromagnetic"}, "notes_on_the_results": {"notes": ["No conductivity was calculated, since the Boltzmann equation needs every phonon to be real.", "The imaginary modes weren't calculated again with more k-points, although too few can make one where the bands are steep.", "There are imaginary modes at 6 of the 6 wavevectors that were calculated. The lowest calculated mode is 114i cm⁻¹ at the zone-boundary point q = (1, 0, 0) ≡ (0, 1, 0). It has 51% of its kinetic energy on O and 43% on Ag. O moves furthest. So in r²SCAN the crystal would distort at 0 K, but that functional can invent such a mode in a magnetic metal. In our test it gave a stable ferromagnet (hcp Co) a mode of about 250i cm⁻¹ in two codes, where PBEsol has a real one at 266 cm⁻¹.", "The remaining notes are on the crystal's structure and ground state.", "The crystal's relaxation began in space group R32 with 20 atoms in the primitive cell, and didn't keep that symmetry."]}, "run_times": {"this_property": ["Our DFT code, r²SCAN single point, 282 runs (spin-polarised): from 26 s (20 atoms, 192 k-points) to 2.8 min (40 atoms, 96 k-points) on 16 vCPUs (AMD EPYC), summing to 5.5 h.", "phonopy, phonon spectrum and thermal properties from given force constants (20 atoms): 2 s on 4 vCPUs (Intel Xeon).", "phonopy, phonon density of states from given force constants (20 atoms): 2 s on 4 vCPUs (Intel Xeon).", "Together these used 88 vCPU-hours."]}}